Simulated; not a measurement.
{"formula": "Pb", "space_group": "Fm-3m", "property": "Bader charges", "method": {"name": "r²SCAN, with Bader's analysis of the density", "program": "our DFT code", "known_error": "In our tests on over 100 crystals, our DFT code's and VASP's mean charges of an element differed by 0.01 e in the median, and by about 0.3 e at most, in perchlorates, where our DFT code's match a calculation with all the electrons."}, "notes": ["A Bader charge is not an oxidation state: in a salt it's usually smaller, and in an alloy it also counts how the atoms share the space.", "Our own script averages the atoms' charges, and gives any maximum of the density on a bond between two like atoms of a non-metal or metalloid to those atoms.", "Electrons between the atoms, as in an electride, count as an atom's unless the density has a maximum there.", "The values leave out spin–orbit coupling."], "values": {"mean_charges_e": {"Pb": 0.0}, "mean_basin_volumes_Å3": {"Pb": 31.2}}, "structure": {"cell": {"a": 4.996}, "sites": [["Pb", "4a", 0, 0, 0]], "relaxed_in": "r²SCAN", "starting_structure": "a measured one from the Crystallography Open Database"}, "ground_state": {"method": "r²SCAN", "program": "our DFT code", "energy_above_hull_meV_per_atom": 0, "magnetic_order": "none"}, "run_times": {"this_property": ["Our DFT code, r²SCAN single point with Bader charges (1 atom, 19×19×19 k-mesh): 2 s on 4 vCPUs (AMD EPYC)."]}}